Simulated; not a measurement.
{"formula": "Mn2Rh3Ir3", "space_group": "Pmmm", "property": "plasma frequency and Fermi velocity", "method": {"name": "r²SCAN", "program": "The DFT code and BoltzTraP2 26.3.1", "known_error": "In our tests on 28 metals, its plasma frequencies missed the measured ones by 13% in the median and were mostly too high, most of all in the magnets Fe and FeSn, at 1.7 and 2.6 times the measured."}, "notes": ["BoltzTraP2 interpolated the bands from 7512 irreducible k-points. The sums over the Fermi surface are at 300 K, without spin–orbit coupling. The plasma frequency is Drude's, unscreened. All electrons are taken to have one mean free path λ, which isn't calculated. Correlations that make electrons heavier are left out.", "These are the figures of the magnetic order that is given, and can change much with that order.", "The remaining notes are on the crystal's structure and ground state.", "r²SCAN can give a metal moments that are too large, or that the real one lacks, and can choose the wrong order."], "values": {"plasma_frequency_eV": 4.49, "rms_fermi_velocity_1e5_m_per_s": 3.41, "resistivity_times_mean_free_path_1e-16_ohm_m2": 9.11, "lowest_plasma_frequency_eV": 4.16, "highest_plasma_frequency_eV": 4.65, "resistivity_times_mean_free_path_along_best_axis_1e-16_ohm_m2": 8.53, "resistivity_times_mean_free_path_along_worst_axis_1e-16_ohm_m2": 10.2}, "structure": {"cell": {"a": 3.798, "b": 3.823, "c": 7.605}, "sites": [["Mn", "2q", 0, 0, 0.2499], ["Rh", "1e", 0, 0.5, 0], ["Rh", "2t", 0.5, 0.5, 0.2498], ["Ir", "1b", 0.5, 0, 0], ["Ir", "1d", 0.5, 0, 0.5], ["Ir", "1g", 0, 0.5, 0.5]], "relaxed_in": "r²SCAN", "starting_structure": "a calculated one from the Alexandria database"}, "ground_state": {"method": "r²SCAN", "program": "dft", "energy_above_hull_meV_per_atom": 20, "magnetic_order": "antiferromagnetic"}, "notes_on_the_results": {"notes": ["The plasma frequency is 4.65 eV along a, 4.64 along c and 4.16 along b, with a root mean square of 4.49. On their own k-mesh, these sums have 0.91 states per eV and atom at the Fermi level.", "The resistivity times λ is 8.53 × 10⁻¹⁶ Ω m² along a, 8.75 along c and 10.2 along b, with a harmonic mean of 9.11."]}, "run_times": {"this_property": ["r²SCAN single point with band energies, 44 runs (16 atoms, 400 k-points, spin-polarised): from 31 s (bands at 306 k-points) to 1.7 min (bands at 320 k-points) on 16 vCPUs (AMD EPYC), summing to 42 min.", "BoltzTraP2, band interpolation and Boltzmann transport, 5 runs (16 atoms): from 5 s (28 bands, 72 irreducible k-points) to 49 s (30 bands, 2,754 irreducible k-points) on 4 vCPUs (Intel Xeon), summing to 78 s.", "BoltzTraP2, band interpolation and Boltzmann transport (16 atoms, 30 bands, 7,512 irreducible k-points): 3.1 min on 32 vCPUs (Intel Xeon).", "Together these used 13 vCPU-hours."]}}